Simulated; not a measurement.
{"step": "Rh(acac)3* → Rh(CH3C(O)CHC(CH2)O)(acac)2* + H*", "covered_by": "CO*, 10 in the cell, or 5.6 a nm²", "abbreviations": {"acac": "acetylacetonate, C5H7O2"}, "face": "Rh(211)", "about": "Part of a network of reactions for the thermal atomic layer deposition of Rh on itself. The slab was cut from the crystal at rev-vdW-DF2's lattice (a = 3.811 Å), and is 8.4 Å thick, with its lowest 50% of atoms held. It has (111) terraces three atoms wide, between (100) steps. In rev-vdW-DF2's tests of this slab with Cl, CO and an adatom, a finer k-mesh than the energies' moved an energy of adsorption by up to 0.02 eV (1.3%), a wider cell (where the site was the same) by 0.006 eV (0.4%), and more held layers by 0.03 eV (1.7%), where the percentages are of those energies' mean size. The clean slab has no moment in rev-vdW-DF2, but r²SCAN+rVV10 has a magnetic state that is 2 meV an atom lower, which isn't used.", "method": "Plane-wave PAW DFT in our DFT code. rev-vdW-DF2 made the structures and vibrations, from starts that learned potentials proposed, and r²SCAN+rVV10, optB88-vdW and RPBE are single points on those structures. optB88-vdW is close kin to rev-vdW-DF2, so their agreement shows little. RPBE has no dispersion, so it binds large fragments too weakly, to the slab and to each other. A star marks what is adsorbed. Energies are electronic, with no zero-point energy unless they say so. PET-MAD ran with D3 dispersion. The slab is Rh120, with its lowest 60 atoms held, in a cell of 1.78 nm² by 30 Å, with a dipole correction. Its k-mesh is 2×2 shifted for structures and 2×2 shifted for energies, which are extrapolated from a Gaussian smearing of 0.2 eV. Each energy had a search for lower electronic states. rev-vdW-DF2's also tested for a magnet, and the other methods have spin only where it found one. In a bond or a structure the slab's atoms are marked (s) and the layer's (l), and z is from the slab's highest atom under the layer alone. Atoms count as bonded within 1.22 times the sum of their covalent radii plus 0.1 Å, and hollows of different stacking aren't told apart. Wavenumbers are with the slab held still, so by the reduced mass the stretch of a bond to one of its atoms is too low, by up to about half where that atom is much the lighter. The layer is held still too, so the stretch of a heavy atom's bond to one of its light atoms can be several times too low. The layer's copies are spectators, and whatever the equation names is added to them. Every structure has that same count, which stay whole on the slab but are arranged anew, and its energy is taken against the layer alone, as its own search arranged it, which needn't be the lowest way. What is added can squeeze the spectators into the rest of a small cell, which can cost more than on a wide face at this coverage. Only a metal atom that is added, bare or in a complex, may bond to spectators, and not if one of its ligands is their like. Any other bond to one counts as another species, and so as another step. Whether such a layer would form, or last at a process's temperature, isn't tested here. Each reactant and product is at its lowest found, in a cell of its own with the whole layer. But Rh(acac)3* was sought by landing the free molecule, so a lower form may lie behind a barrier. A path may pass through such a form, and the values still count from the given one.", "the_layer_alone_in_rev-vdW-DF2": {"copies_by_their_bonds": {"C to 2 Rh": 10}}, "search": "The learned potential PET-MAD began 18 scans and 40 guesses with the bonds half made, tried tops in 64 further arrangements of the spectators, and refined the lowest. DFT tried 3 of its lowest paths, and a lower one may exist. Moves between sites, of the spectators too, are taken to be faster than the step.", "known_errors": ["Against 15 barriers of small molecules on Ru, Rh, Ir and NiAl, derived from measurements (three are those of functionals that match molecular beams, one of them RPBE), the mean absolute error was 0.41 eV (46% of the mean size) in rev-vdW-DF2, 0.50 (55%) in r²SCAN+rVV10, 0.35 (39%) in optB88-vdW and 0.16 (18%) in RPBE. On average rev-vdW-DF2 put the 7 from the gas 0.56 eV (77%) too low, the 5 splittings on the surface 0.29 eV (31%) too low and the 3 recombinations 0.28 eV (22%) too high. In rev-vdW-DF2, 29 differences between them of over 0.2 eV (0.87 on average) were 58% off, and 86% had the right sign. So rev-vdW-DF2 missed our pass mark (0.2 eV and 25%, with differences under 50% off and 85% right in sign). RPBE met it. Trends between faces are barely tested. No measured case had a halogen, a precursor or a large ligand, or was on Mo or a silicide.", "In all 26 whole reactions that were checked against tabulated enthalpies (of metal halides, carbonyls and RuO₄), all four methods put the way from the gaseous precursor to the film too far uphill, by a mean 1.6 to 1.9 eV a molecule (47% to 57% of the mean size). Their spread doesn't show this error, and how it's shared among the steps is unknown.", "That check is of clean faces. Among spectators only two values were checked, water's binding among O on Ru and CO's barrier to burning among O on Rh (with 0.44 of a layer, against the measured 0.5), and the mean absolute error was 0.18 eV (20% of the mean size) in rev-vdW-DF2, 0.33 (37%) in r²SCAN+rVV10, 0.18 (21%) in optB88-vdW and 0.27 (30%) in RPBE. These are too few for a pass.", "A lower arrangement may exist. A fragment that is no step's reactant has seldom had such a start.", "Of 161 random states and tops on covered faces, a search twice as long from another seed found one lower by over 0.1 eV for 29 (18%), by 1.12 eV at most, and only a higher one for 25. It found one for 1 of the 2 that had none.", "In 14 random cases with no spin in the narrower cells, VASP's r²SCAN+rVV10 gave the saddles' heights over their two ends within 0.008 eV of this program's on average (1.0% of their mean size), and 0.04 eV at worst."], "outcome": "The top is a saddle that was converged on DFT's forces, with a negative curvature along its mode. DFT relaxations from its two sides gave the structures before and after it. Those could stop at 0.05 eV/Å, so either may be a shelf and no true minimum.", "top_above_the_reactants_eV": {"covered": {"rev-vdW-DF2": 0.45, "r²SCAN+rVV10": 0.46, "optB88-vdW": 0.61, "RPBE": 0.49, "range": "0.16 eV, 32% of their mean size (0.16 eV without RPBE)"}, "clean": {"rev-vdW-DF2": 0.41, "r²SCAN+rVV10": 0.23, "optB88-vdW": 0.62, "RPBE": 1.32}}, "top_above_the_free_molecule_eV": {"covered": {"rev-vdW-DF2": -2.0, "r²SCAN+rVV10": -2.82, "optB88-vdW": -2.02, "RPBE": 2.4, "range": "5.22 eV, 226% of their mean size (0.82 eV without RPBE)", "signs": "differ, but only by RPBE's"}, "clean": {"rev-vdW-DF2": -2.41, "r²SCAN+rVV10": -3.26, "optB88-vdW": -2.36, "RPBE": 1.34}}, "rise_of_the_top_from_the_clean_face_eV": {"rev-vdW-DF2": 0.41, "r²SCAN+rVV10": 0.44, "optB88-vdW": 0.34, "RPBE": 1.06, "range": "0.72 eV, 128% of their mean size (0.10 eV without RPBE)", "signs": "agree"}, "rates": {"about": "By transition-state theory, at kT/h over the highest in free energy of the top and the two sides, with no tunnelling, diffusion or count of equivalent paths. Where two fragments meet, a constant is per site, and is to be multiplied by both coverages. The adsorbate's atoms vibrate harmonically on a rigid slab, with imaginary modes and those under 50 cm⁻¹ raised to that, which understates the entropy of what is loosely bound. They leave out the layer's own vibrations and the entropy of its arrangements. The products apart have no energy here, so no rise to them is counted.", "°C": [200, 300, 400], "forward": {"rev-vdW-DF2_zero_point_change_to_the_top_eV": -0.11, "rev-vdW-DF2_prefactor_over_the_top_at_300_°C_per_s": "3.4e+12", "log10_rate_constant_per_s": {"rev-vdW-DF2": [8.9, 9.6, 10.1], "r²SCAN+rVV10": [8.8, 9.5, 10.0], "optB88-vdW": [7.3, 8.2, 8.9], "RPBE": [8.5, 9.2, 9.8], "range": [1.6, 1.4, 1.2], "range_without_RPBE": [1.6, 1.4, 1.2]}}, "from_the_gas": {"about": "Of an ideal gas that is trapped at every collision, and then either leaves or takes this step, on 15 sites a nm². It assumes a free way to where the path begins, which may be a ready hole in the layer, so the real chance may be orders of magnitude lower.", "collisions_per_site_and_s_at_10_Pa": [4000.0, 3700.0, 3400.0], "log10_chance_per_collision_if_the_way_in_is_free": {"rev-vdW-DF2": [0.0, 0.0, 0.0], "r²SCAN+rVV10": [0.0, 0.0, 0.0], "optB88-vdW": [0.0, 0.0, 0.0], "RPBE": [-33.5, -29.2, -26.2], "range": [33.5, 29.2, 26.2], "range_without_RPBE": [0.0, 0.0, 0.0]}}}, "in_rev-vdW-DF2": {"apart": {"Rh(acac)3*": "C to 1 Rh (×4); O to 1 Rh (×2)"}, "along_the_path": {"before": {"eV_against_the_top_on_the_structures_mesh": -0.3, "parting_C30–H33_Å": 1.1, "bonded": "C to 1 Rh (×4); O to 1 Rh (×2)"}, "top": {"eV_against_the_top_on_the_structures_mesh": 0.0, "parting_C30–H33_Å": 1.45, "bonded": "C to 1 Rh (×4); H to 1 Rh; O to 1 Rh"}, "after": {"eV_against_the_top_on_the_structures_mesh": -0.41, "parting_C30–H33_Å": 2.34, "bonded": "C to 1 Rh (×4); H to 3 Rh; O to 1 Rh"}}, "at_the_top": {"bonds_to_the_slab_Å": {"C22–Rh(s)": [2.26], "C30–Rh(s)": [2.25], "H33–Rh(s)": [1.73], "C34–Rh(s)": [2.24], "O35–Rh(s)": [2.09], "C36–Rh(s)": [2.18]}, "own_bonds_Å": {"C2–C6": 1.5, "Rh1–O7": 2.0, "C6–O7": 1.29, "C6–C8": 1.4, "C8–C10": 1.4, "C10–C11": 1.51, "Rh1–O15": 1.99, "C10–O15": 1.28, "C16–C20": 1.5, "Rh1–O21": 1.99, "C20–O21": 1.26, "C20–C22": 1.45, "C22–C24": 1.45, "C24–C25": 1.5, "Rh1–O29": 2.01, "C24–O29": 1.27, "C30–C34": 1.45, "Rh1–O35": 2.02, "C34–O35": 1.37, "C34–C36": 1.47, "C36–C38": 1.47, "C38–C39": 1.49, "Rh1–O43": 2.0, "C38–O43": 1.26}, "bader_charge_e": 0.35, "bader_charges_e": {"Rh1": 1.43, "C2": 0.02, "C6": 0.73, "O7": -1.05, "C8": -0.04, "C10": 0.73, "C11": 0.03, "O15": -1.03, "C16": 0.01, "C20": 0.8, "O21": -1.03, "C22": -0.14, "C24": 0.78, "C25": 0.01, "O29": -1.04, "C30": -0.09, "C34": 0.52, "O35": -1.02, "C36": -0.11, "C38": 0.81, "C39": 0.01, "O43": -1.03}, "work_function_eV": {"the_layer_alone": 6.59, "with_it": 4.8}, "wavenumbers_cm-1": "773i 9i 30 42 53 64 70 76 77 84 105 112 113 137 143 167 169 185 197 203 207 214 217 221 236 251 261 267 274 296 301 310 331 334 352 371 402 409 429 438 453 463 520 526 539 544 594 619 634 652 656 664 687 697 700 779 787 791 872 889 906 921 924 928 944 972 987 991 997 999 1004 1015 1016 1018 1021 1037 1054 1152 1168 1193 1217 1223 1246 1259 1325 1336 1337 1349 1350 1373 1376 1387 1394 1396 1397 1403 1407 1413 1416 1418 1421 1427 1450 1479 1489 1501 1513 1530 1537 2911 2932 2951 2960 2961 2978 2991 2993 2998 2999 3007 3008 3019 3027 3058 3059 3059 3070 3087 3116", "to_the_nearest_spectators_Å": ["H41–O(l) 2.39", "H42–O(l) 2.47", "H41–O(l) 2.53"], "structure_Å": "Rh1 0.00 0.00 3.50; C2 -3.21 -1.81 5.63; H3 -3.46 -1.85 6.69; H4 -4.03 -1.30 5.08; H5 -3.14 -2.83 5.22; C6 -1.93 -1.06 5.38; O7 -1.55 -1.08 4.15; C8 -1.26 -0.43 6.43; H9 -1.71 -0.53 7.42; C10 -0.07 0.31 6.36; C11 0.55 0.86 7.62; H12 0.76 1.93 7.49; H13 1.51 0.36 7.80; H14 -0.10 0.71 8.49; O15 0.61 0.58 5.30; C16 -2.09 3.68 3.02; H17 -3.01 3.23 3.41; H18 -2.30 4.19 2.06; H19 -1.72 4.45 3.72; C20 -1.03 2.64 2.86; O21 -1.25 1.55 3.47; C22 0.19 2.94 2.14; H23 0.35 4.03 2.03; C24 1.44 2.22 2.32; C25 2.73 2.95 2.11; H26 3.11 3.28 3.09; H27 3.48 2.27 1.68; H28 2.61 3.83 1.46; O29 1.55 1.04 2.76; C30 -2.42 -2.07 1.40; H31 -3.02 -1.23 1.78; H32 -2.79 -3.06 1.68; H33 -3.05 -1.92 0.11; C34 -0.99 -1.85 1.53; O35 -0.59 -0.55 1.64; C36 -0.04 -2.89 1.90; H37 -0.48 -3.90 1.96; C38 0.98 -2.69 2.93; C39 1.84 -3.84 3.32; H40 2.36 -3.62 4.26; H41 2.60 -4.04 2.55; H42 1.24 -4.75 3.42; O43 1.18 -1.62 3.58; Rh(s) -0.05 2.47 -0.06; Rh(s) -1.49 -1.99 -0.65; Rh(s) 0.45 -0.16 -0.13; Rh(s) 0.93 -2.91 -0.06; O(l) 4.47 -5.07 1.46; O(l) 2.23 -6.83 2.53; O(l) 3.70 -2.06 1.42"}}, "notes": ["In RPBE the reactant lies above the free molecule at this structure, so barriers and rates from that state mean little there."], "doubts": ["The barrier to getting through the layer from the gas has no estimate here, and may be what limits this step."], "run_times": ["a search for a fragment's layers with the learned potential PET-MAD (192 atoms): 8,826 s on 16 vCPUs (AMD EPYC).", "anneals by molecular dynamics, and relaxations with a learned potential, and not DFT (140 atoms): 63 s on one shared H100.", "relaxations with a learned potential, and not DFT (140 atoms): 2 s on one shared H100.", "rev-vdW-DF2 relaxation of a slab in our DFT code, 4 runs (140 atoms): 772 to 2,329 s each on 16 vCPUs (AMD EPYC, Intel Xeon).", "rev-vdW-DF2 single point on a slab in our DFT code, with a search for lower electronic states, 4 runs (140 to 183 atoms): 84 to 952 s each on 16 vCPUs (AMD EPYC).", "a search for a fragment's poses with the learned potential PET-MAD (163 atoms): 2,488 s on 16 vCPUs (AMD EPYC).", "a search for a step's saddles with the learned potential PET-MAD, 2 runs (163 to 183 atoms): 1,863 to 2,710 s each on 16 vCPUs (AMD EPYC, Intel Xeon).", "a search for a fragment's poses among spectators with the learned potential PET-MAD (183 atoms): 1,513 s on 16 vCPUs (AMD EPYC).", "rev-vdW-DF2 search for a saddle and its ends in our DFT code, with the learned potential PET-MAD choosing the steps (183 atoms): 4,514 s on 16 vCPUs (AMD EPYC).", "r²SCAN+rVV10 single point on a slab in our DFT code, with a search for lower electronic states, 2 runs (140 to 183 atoms): 569 to 639 s each on 16 vCPUs (AMD EPYC, Intel Xeon).", "optB88-vdW single point on a slab in our DFT code, with a search for lower electronic states, 2 runs (140 to 183 atoms): 174 to 204 s each on 16 vCPUs (Intel Xeon).", "RPBE single point on a slab in our DFT code, with a search for lower electronic states, 2 runs (140 to 183 atoms): 121 to 171 s each on 16 vCPUs (AMD EPYC, Intel Xeon).", "rev-vdW-DF2 force constants of an adsorbate by finite differences in our DFT code, 8 runs (183 atoms): 1,656 to 7,121 s each on 16 vCPUs (AMD EPYC, Intel Xeon)."]}